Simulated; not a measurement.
{"formula": "NbSe4", "space_group": "P4/mcc", "property": "plasma frequency and Fermi velocity", "method": {"name": "r²SCAN", "program": "The DFT code and BoltzTraP2 26.3.1", "known_error": "In our tests on 28 metals, its plasma frequencies missed the measured ones by 13% in the median and were mostly too high, most of all in the magnets Fe and FeSn, at 1.7 and 2.6 times the measured."}, "notes": ["BoltzTraP2 interpolated the bands from 100 irreducible k-points. The sums over the Fermi surface are at 300 K, without spin–orbit coupling. The plasma frequency is Drude's, unscreened. All electrons are taken to have one mean free path λ, which isn't calculated. Correlations that make electrons heavier are left out."], "caution": "The crystal's structure or ground state is in some doubt; see the notes after the results.", "structure": {"cell": {"a": 5.951, "c": 6.445}, "sites": [["Nb", "2a", 0, 0, 0.25], ["Se", "8m", 0.1344, 0.3367, 0]], "relaxed_in": "r²SCAN", "starting_structure": "a calculated one from the Materials Project"}, "values": {"plasma_frequency_eV": 2.87, "rms_fermi_velocity_1e5_m_per_s": 5.5, "resistivity_times_mean_free_path_1e-16_ohm_m2": 33.6, "lowest_plasma_frequency_eV": 2.26, "highest_plasma_frequency_eV": 3.8, "resistivity_times_mean_free_path_along_best_axis_1e-16_ohm_m2": 17.6, "resistivity_times_mean_free_path_along_worst_axis_1e-16_ohm_m2": 61.5}, "ground_state": {"method": "r²SCAN", "program": "dft", "energy_above_hull_meV_per_atom": 49, "magnetic_order": "none"}, "notes_on_the_results": {"notes": ["The plasma frequency is 2.26 eV in the ab plane and 3.80 along c, with a root mean square of 2.87. On their own k-mesh, these sums have 0.24 states per eV and atom at the Fermi level.", "The resistivity times λ is 61.5 × 10⁻¹⁶ Ω m² in the ab plane and 17.6 along c, with a harmonic mean of 33.6.", "The remaining notes are on the crystal's structure and ground state.", "Another structure of this formula, one from the Materials Project in space group P4/ncc, lies 10 meV per atom below the crystal."]}, "run_times": {"this_property": ["r²SCAN single point with band energies (10 atoms, 192 k-points, bands at 45 k-points): 14 s on 4 vCPUs (AMD EPYC).", "r²SCAN single point with band energies, 2 runs (10 atoms, 192 k-points): 8 s (bands at 100 k-points) and 21 s (bands at 320 k-points) on 16 vCPUs (AMD EPYC).", "BoltzTraP2, band interpolation and Boltzmann transport, 2 runs (10 atoms): 2 s (4 bands, 100 irreducible k-points) and 3 s (2 bands, 45 irreducible k-points) on 4 vCPUs (Intel Xeon).", "Together these used 9.0 vCPU-minutes."]}}